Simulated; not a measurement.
{"formula": "W3Cr", "space_group": "Fm-3m", "property": "optical response and colour of a metal", "method": {"name": "r²SCAN", "program": "dft", "known_error": "In our tests on 21 metals, its reflectance near 633 nm missed the measured one by 4 percentage points in the median, but by 19 to 28 in copper, TiN and AuAl₂, and in an earlier test by 38 in VN."}, "notes": ["The spectrum is that of independent particles, without local fields or spin–orbit coupling. The free electrons' damping isn't calculated, but taken as 0.1 eV. The transitions between bands are smeared by 0.1 eV, and their lifetimes, which would smooth peaks and dips, are left out.", "A reflectance is a flat surface's at normal incidence, and the colour is that of its mirror reflection in daylight. They and ε are means over polarisations. The film is free-standing and has that mean ε, and the sunlight is AM1.5G. The sphere is far smaller than the wavelength, and a value for a range is a mean over photon energy. The dip is the lowest clear local minimum from 390 to 750 nm, and its place is only rough.", "These are the figures of the magnetic order that is given, and can change much with that order. The plasma energy and colour can be far off if the moments are false.", "The lowest plasmon is taken as the first energy at which ε₁ rises through zero with an ε₂ under 2, or under 5 if that zero is sharp. The strongest peak of energy loss can lie far higher. Over 8 eV ε₁ often grazes zero, so the plasmon can be many eV wide, and another zero could have counted. Its energy hasn't been tested against measurement.", "The remaining notes are on the crystal's structure and ground state.", "r²SCAN puts the magnetic metals Cr, Fe and Co too low in energy beside many of their compounds, so one that has been made can seem unstable, most of all where that element is among its competing phases."], "caution": "The crystal's structure or ground state is in some doubt; see the notes after the results.", "structure": {"cell": {"a": 6.199}, "sites": [["W", "4a", 0, 0, 0], ["W", "8c", 0.25, 0.25, 0.25], ["Cr", "4b", 0.5, 0.5, 0.5]], "relaxed_in": "r²SCAN", "starting_structure": "a calculated one from the Alexandria database"}, "values": {"unscreened_plasma_energy_of_free_electrons_eV": 5.19, "lowest_plasmon_eV": 16.27, "interband_onset_eV": null, "reflectance_percent": {"450 nm": 59, "550 nm": 56, "633 nm": 54, "650 nm": 54}, "permittivity_at_633_nm": {"ε1": 5.6, "ε2": 25}, "dip_in_reflectance": {"wavelength_nm": 630, "reflectance_percent": 54}, "interband_ε2": {"0.5 eV": 66, "0.75 eV": 59, "1 eV": 76, "1.25 eV": 41, "1.5 eV": 32, "2 eV": 25, "3 eV": 25, "5 eV": 21}, "colour_CIELAB": {"L*": 79, "a*": 0, "b*": -3, "C*": 3}, "sunlight_absorbed_by_an_opaque_piece_percent": 37, "daylight_through_a_10_nm_film_percent": 16, "absorption_of_a_small_sphere_in_water_um2_per_um3": {"400 to 700 nm": 9.1, "700 to 1350 nm": 3.8}, "mean_interband_ε2_from_800_to_2500_nm": 57}, "ground_state": {"method": "r²SCAN", "program": "dft", "energy_above_hull_meV_per_atom": 123, "magnetic_order": "ferromagnetic"}, "notes_on_the_results": {"notes": ["The mean ε₁ first rises through zero at 0.69 eV, but with an ε₂ of 63 that is too damped to count as a plasmon. The lowest zero that is sharp, or has little loss, is the plasmon at 16.27 eV.", "Up to 8 eV, the mean ε₂ of the transitions between bands has local peaks of 94 at 0.9 eV and 29 at 2.7 eV. It is already over 1 at 0.3 eV, the lowest energy that is looked at, so no onset is given. A clear window, in which it stays under 1 just above the plasmon, is looked for only where the plasmon lies under 5 eV.", "The absorption of a small sphere of it in water has no strong, clear peak between 0.5 and 5 eV, but rises to 26 μm² per μm³ by 5 eV. The sphere's plasmon needs ε₁ near −3.5 and a small ε₂.", "The remaining notes are on the crystal's structure and ground state.", "DFT often gives a metal weak moments that the real one lacks, so this one's may not be real."]}, "run_times": {"this_property": ["r²SCAN single point with independent-particle optics (4 atoms, 15×15×15 k-mesh, 68 bands, k·p interpolation between the k-points, spin-polarised): 51 s on 4 vCPUs (AMD EPYC)."]}}